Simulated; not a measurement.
{"formula": "Ba2SrZr2O7", "space_group": "I4/mmm", "property": "electronic permittivity and Born charges", "method": {"name": "HSE06 perturbation theory, with the ions held, on the structure from r²SCAN", "program": "dft", "known_error": "In our tests of HSE06 on 19 crystals without moments, the electronic permittivity was typically 2% from the measured one, and at worst 35% too low."}, "notes": ["The indices and the reflectance, at normal incidence, hold well below the gap and above the vibrations, and the polarisability is by Clausius and Mossotti's relation. A single permittivity is a mean over directions, and the single index and the reflectance follow from the mean electronic permittivity. The principal indices are listed lowest first, and the birefringence is their spread.", "Tensors have x along a and y in the plane of a and b, and a Born tensor is that of the atom at its site's listed position, with a row for each direction of the field. An element's sites are numbered in the structure's order.", "The remaining notes are on the crystal's structure and ground state.", "The gap in r²SCAN is typically 20 to 30% too narrow, by our tests."], "caution": "Some of these results are doubtful; see the notes after them.", "structure": {"cell": {"a": 4.175, "c": 21.731}, "sites": [["Ba", "4e", 0, 0, 0.1855], ["Sr", "2a", 0, 0, 0], ["Zr", "4e", 0, 0, 0.4044], ["O", "2b", 0, 0, 0.5], ["O", "4e", 0, 0, 0.3072], ["O", "8g", 0, 0.5, 0.0933]], "relaxed_in": "r²SCAN", "starting_structure": "a calculated one from the Alexandria database"}, "values": {"electronic_permittivity": 3.94, "refractive_index": 1.99, "principal_refractive_indices": [1.98, 1.98, 1.995], "birefringence": 0.015, "reflectance_below_the_gap": 0.109, "electronic_polarisability_Å3_per_formula_unit": 22.4, "electronic_permittivity_tensor": [[3.92, 0, 0], [0, 3.92, 0], [0, 0, 3.98]], "born_charges_e": [{"site": "Ba", "mean": 2.66, "tensor": [[2.53, 0, 0], [0, 2.53, 0], [0, 0, 2.91]]}, {"site": "Sr", "mean": 2.56}, {"site": "Zr", "mean": 5.65, "tensor": [[5.74, 0, 0], [0, 5.74, 0], [0, 0, 5.47]]}, {"site": "O1", "mean": -2.79, "tensor": [[-1.83, 0, 0], [0, -1.83, 0], [0, 0, -4.71]]}, {"site": "O2", "mean": -2.64, "tensor": [[-2.11, 0, 0], [0, -2.11, 0], [0, 0, -3.7]]}, {"site": "O3", "mean": -2.78, "tensor": [[-4.57, 0, 0], [0, -1.95, 0], [0, 0, -1.81]]}]}, "ground_state": {"method": "r²SCAN", "program": "dft", "energy_above_hull_meV_per_atom": 42, "magnetic_order": "none"}, "notes_on_the_results": {"notes": ["The structure's stability wasn't tested in HSE06. In r²SCAN a vibration at Γ is imaginary, at 25i cm⁻¹."]}, "run_times": {"this_property": ["HSE06 single point (12 atoms, 25 k-points): 10 s on 16 vCPUs (Intel Xeon).", "HSE06 DFPT permittivity and Born charges with their ground state (12 atoms, 25 k-points): 3.4 min on 16 vCPUs (Intel Xeon).", "Together these used 58 vCPU-minutes."]}}